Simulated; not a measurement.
{"formula": "GaV4S8", "space_group": "F-43m", "property": "relaxed structure and ground state", "method": {"name": "r²SCAN", "program": "ABINIT 10.8.3", "in_general": "The crystal is relaxed with density functional theory in ABINIT, a plane-wave PAW code, using r²SCAN, a meta-GGA functional, with spin. DFT starts from a learned potential's guess (PET-MAD or PET-OMat) where that lies near the starting structure, and from the starting structure too where the guess goes far. A few collinear magnetic orders are tried wherever a moment survives, and the relaxation keeps the starting symmetry unless such an order lowers it. All this is at 0 K, for perfectly ordered crystals, without zero-point energy, spin–orbit coupling, a Hubbard U or long-range dispersion forces. ABINIT's PAW files are the JTH set, which was made with PBE.", "caveats": ["The ground state's runs didn't search the filling of the open d or f shell, so a state of lower energy, perhaps with a gap, may have been missed."]}, "caution": "Some of these results are doubtful; see the notes after them.", "values": {"volume_Å3_per_atom": 17.63, "density_g_per_cm3": 3.84, "formation_energy_eV_per_atom": -1.137, "band_gap_eV": 0.0, "magnetic_order": "ferromagnetic", "net_spin_moment_μB_per_formula_unit": 5.0, "largest_atomic_spin_moment_μB": 1.16}, "structure": {"cell": {"a": 9.715}, "sites": [["Ga", "4a", 0, 0, 0], ["V", "16e", 0.3934, 0.3934, 0.3934], ["S", "16e", 0.1355, 0.1355, 0.1355], ["S", "16e", 0.6282, 0.6282, 0.6282]], "relaxed_in": "r²SCAN", "starting_structure": "a measured one from the Crystallography Open Database", "before_relaxation": {"space_group": "F-43m", "cell": {"a": 9.661}, "sites": [["Ga", "4a", 0, 0, 0], ["V", "16e", 0.394, 0.394, 0.394], ["S", "16e", 0.1358, 0.1358, 0.1358], ["S", "16e", 0.6293, 0.6293, 0.6293]]}}, "measured": ["Measured at an unlisted temperature: a = 9.661 Å (Pocha et al., Chemistry of Materials 12, 2882, 2000; COD 4002263). The relaxed volume is 1.7% larger. In the measured cell, the relaxed fractional coordinates put every atom within 0.02 Å of its measured place."], "notes_on_the_results": {"notes": ["Relaxed GaV₄S₈: space group F-43m, 13 atoms in the primitive cell, 17.63 Å³ per atom, 3.84 g/cm³", "Neighbours: Ga has 4 S at 2.28 Å [GaS₄ tetrahedron]. V has 6 S (3 at 2.30 and 3 at 2.54 Å) and 3 V at 2.93 Å [VS₆ octahedron, uneven bonds, angles 77 to 100°]. S1 has 1 Ga at 2.28 Å and 3 V at 2.54 Å. S2 has 3 V at 2.30 Å.", "Formation energy: −1.137 eV per atom, from α-Ga (space group Cmce), bcc V (space group Im-3m) and orthorhombic S₈ (space group Fddd).", "Magnetism: ferromagnetic, with a net moment of 5.00 μB per formula unit (μ₀M = 0.254 T). The moments within atomic spheres, whose radii are about 0.4 of each atom's shortest bond and so grow with it, are V 1.16, S1 −0.04, S2 −0.09 μB.", "This is the lowest state found from seven collinear starts. On the structure relaxed from parallel spins, rougher runs with fewer k-points give the states these energies in meV per V, by the share of V–V pairs that are opposed: parallel, 0; half at 2.93 Å, none at 3.94 Å and half at 5.97 Å, +57; 2/3 at 2.93 Å, none at 3.94 Å and 2/3 at 5.97 Å, +80; 2/3 at 2.93 Å, 2/3 at 3.94 Å and 1/3 at 5.97 Å, +89. With the full k-points, the best other state lies 69 meV per V higher. The list leaves out further states, from +94 up.", "The V ions lie on a symmetry axis with their d level partly filled, and no run started from a Jahn–Teller distortion that alternates from ion to ion. So r²SCAN could have missed a gap that needs such a distortion, or an order of the orbitals or charges.", "Band gap (r²SCAN): none, so it is a metal. The density of states at the Fermi level, averaged over about 0.1 eV, is 0.24 per eV per atom. Its spin polarisation is 100%, in favour of the minority spin. It is a half-metal: the majority spin has a gap of 1.08 eV, with the Fermi level 0.75 eV above the gap's lower edge."]}, "run_times": {"this_calculation": ["ABINIT, r²SCAN single point, 13 runs: from 95 s (13 atoms, 5×5×5 k-mesh, light settings) to 6.0 h (26 atoms, 108 k-points, spin-polarised) on 16 vCPUs, summing to 21 h.", "The learned potential PET-OMat, finite-difference Hessian to precondition DFT's relaxation, 3 runs: from 11 s (26 atoms) to 14 s (13 atoms) on 4 vCPUs (AMD EPYC), summing to 36 s.", "ABINIT, r²SCAN relaxation (13 atoms, 5×5×5 k-mesh, spin-polarised, 4 steps): 18 min on 16 vCPUs (AMD EPYC).", "ABINIT, r²SCAN relaxation, with its SCF unconverged, 2 runs (26 atoms, 49 k-points, spin-polarised): 7.3 to 7.4 h each on 16 vCPUs (AMD EPYC).", "ABINIT, check of an input that wasn't run, unfinished, 2 runs: 2 s each on 16 vCPUs (AMD EPYC).", "ABINIT, r²SCAN relaxation, unfinished (26 atoms, 75 k-points, spin-polarised): 8.0 h on 16 vCPUs (AMD EPYC).", "ABINIT, r²SCAN single point with band energies (13 atoms, 6×6×6 k-mesh, bands at 65 k-points, spin-polarised): 8.1 min on 16 vCPUs (AMD EPYC).", "Together these used 700 vCPU-hours."]}}